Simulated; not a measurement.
{"formula": "LaPd5Ge2", "space_group": "Immm", "property": "electric field gradients and quadrupole couplings", "method": {"name": "r²SCAN", "program": "our DFT code", "known_error": "In our tests on 74 crystals, 83 quadrupole couplings of various elements lay typically 10% from the measured ones, and within 25% four times in five, though small ones can be far off."}, "notes": ["The gradients are for atoms at rest. Vzz is the tensor's principal value of largest size. A coupling is the size of eQVzz/h, for the isotope's tabulated quadrupole moment Q (Stone, IAEA, INDC(NDS)-0833, 2021). A site's number counts its element's sites in the structure's order."], "caution": "Some of these results are doubtful; see the notes after them.", "structure": {"cell": {"a": 3.995, "b": 7.178, "c": 9.877}, "sites": [["La", "2a", 0, 0, 0], ["Pd", "2d", 0.5, 0, 0.5], ["Pd", "8l", 0, 0.1932, 0.3521], ["Ge", "4j", 0.5, 0, 0.254]], "relaxed_in": "r²SCAN", "starting_structure": "a calculated one from the Alexandria database"}, "values": {"sites": {"La": {"Vzz_1e21_V_per_m2": -6.21, "asymmetry": 0.08, "Vzz_axis": "along a", "isotope": "139La", "quadrupole_coupling_size_MHz": 30.9, "highest_NQR_line_MHz": 6.63}, "Pd1": {"Vzz_1e21_V_per_m2": 2.5, "asymmetry": 0.64, "isotope": "105Pd", "quadrupole_coupling_size_MHz": 39.9, "highest_NQR_line_MHz": 11.2}, "Pd2": {"Vzz_1e21_V_per_m2": -2.87, "asymmetry": 0.68, "isotope": "105Pd", "quadrupole_coupling_size_MHz": 45.8, "highest_NQR_line_MHz": 12.8}, "Ge": {"Vzz_1e21_V_per_m2": 8.07, "asymmetry": 0.28, "isotope": "73Ge", "quadrupole_coupling_size_MHz": 38.3, "highest_NQR_line_MHz": 6.33}}}, "ground_state": {"method": "r²SCAN", "program": "our DFT code", "energy_above_hull_meV_per_atom": 29, "magnetic_order": "none"}, "notes_on_the_results": {"notes": ["The gradient at Pd1 and Pd2 is what is left of large parts that cancel. In our repeats of gradients over 0.3 × 10²¹ V/m² that passed our other checks, our DFT code's and VASP's sizes differed by over a quarter at 3 of 36 sites of Pd and 12 of 55 of Pt.", "At Pd1, Pd2 and Ge, a coarser mesh of k-points may change the gradient by up to a quarter, or by 0.04 × 10²¹ V/m² where it is small."]}, "run_times": {"this_property": ["Our DFT code, r²SCAN single point with electric field gradients, 2 runs (8 atoms): 15 s (1,536 k-points) and 30 s (3,600 k-points) on 16 vCPUs (AMD EPYC)."]}}